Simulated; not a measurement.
{"formula": "YCoIrSi2", "space_group": "I-4m2", "property": "plasma frequency and Fermi velocity", "method": {"name": "r²SCAN", "program": "The DFT code and BoltzTraP2 26.3.1", "known_error": "In our tests on 28 metals, its plasma frequencies missed the measured ones by 13% in the median and were mostly too high, most of all in the magnets Fe and FeSn, at 1.7 and 2.6 times the measured."}, "notes": ["BoltzTraP2 interpolated the bands from 264 irreducible k-points. The sums over the Fermi surface are at 300 K, without spin–orbit coupling. The plasma frequency is Drude's, unscreened. All electrons are taken to have one mean free path λ, which isn't calculated. Correlations that make electrons heavier are left out."], "structure": {"cell": {"a": 3.956, "c": 9.908}, "sites": [["Y", "2a", 0, 0, 0], ["Co", "2c", 0, 0.5, 0.25], ["Ir", "2d", 0, 0.5, 0.75], ["Si", "4e", 0, 0, 0.3755]], "relaxed_in": "r²SCAN", "starting_structure": "a calculated one from the Open Quantum Materials Database"}, "values": {"plasma_frequency_eV": 4.21, "rms_fermi_velocity_1e5_m_per_s": 5.29, "resistivity_times_mean_free_path_1e-16_ohm_m2": 16.5, "lowest_plasma_frequency_eV": 3.6, "highest_plasma_frequency_eV": 5.22, "resistivity_times_mean_free_path_along_best_axis_1e-16_ohm_m2": 11.8, "resistivity_times_mean_free_path_along_worst_axis_1e-16_ohm_m2": 20.4}, "ground_state": {"method": "r²SCAN", "program": "dft", "energy_above_hull_meV_per_atom": 0, "magnetic_order": "none"}, "notes_on_the_results": {"notes": ["The plasma frequency is 3.60 eV in the ab plane and 5.22 along c, with a root mean square of 4.21. On their own k-mesh, these sums have 0.38 states per eV and atom at the Fermi level.", "The resistivity times λ is 20.4 × 10⁻¹⁶ Ω m² in the ab plane and 11.8 along c, with a harmonic mean of 16.5."]}, "run_times": {"this_property": ["r²SCAN single point with band energies, 3 runs (5 atoms, 576 k-points): from 11 s (bands at 100 k-points) to 20 s (bands at 320 k-points) on 4 vCPUs (AMD EPYC), summing to 48 s.", "BoltzTraP2, band interpolation and Boltzmann transport, 2 runs (5 atoms): 6 s (5 bands, 100 irreducible k-points) and 9 s (3 bands, 264 irreducible k-points) on 4 vCPUs (Intel Xeon).", "Together these used 4.2 vCPU-minutes."]}}